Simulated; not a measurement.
{"series": "on bare α-quartz SiO₂(0001), closed by siloxane bridges: HY dissociates at a bond to H", "what_changes": "the molecule HY", "about": "These values are gathered from the members' own records, and the series may have further members that aren't given here. A pair of members is compared in the methods that have both. The methods disagree on it if two put it in opposite orders, each by more than any stated margin, and it's otherwise too close to tell if one is within that margin. Signs are counted likewise. A percentage is null where the mean size is within the margin. Agreement between methods doesn't show that they're right.", "quantities": [{"quantity": "the adsorption energy, in eV", "methods_and_checks": ["Plane-wave PAW DFT on slabs in VASP 6.6.1, with no zero-point terms. A learned potential proposed the structures, r²SCAN+rVV10 converged them, and any other method is a single point on those. This sort of step missed our check against measurements. Against 2 measured activation energies of water's and methanol's sticking on Si(001), with zero-point terms added, r²SCAN+rVV10 was off by 0.45 eV on average (123% of their mean size), and too low in each. On the same structures the error was 0.27 eV (74%) in HSE06-D3(BJ), 0.33 eV (92%) in rev-vdW-DF2, 0.15 eV (40%) in RPBE. An apparent activation energy of sticking is only a rough measure of the saddle's energy from the gas. No precursor was checked. These checks, and any counts of repeated searches, are from calculations in our DFT code, another code. On our DFT code's structures for 81 cases, VASP's barriers and energies differed from that code's by a mean 0.016 eV in r²SCAN+rVV10 (1.4% of their mean size), by 0.009 eV or less in HSE06-D3(BJ) and RPBE (under 1%), and by 0.031 eV in rev-vdW-DF2 (3%). In the 38 quickest of 64 cases that were repeated whole, r²SCAN+rVV10's values differed by a median 0.013 eV (1%). But three of those searches ended with another path or site, and had values up to fourfold, or 1.5 eV, apart. RPBE has no dispersion term, so can put a state that dispersion binds, as it does a large adsorbed molecule, far too high. The methods' agreement is therefore also counted without it. A value “on a cluster” is a hybrid's on the slab, corrected to the named method on a cluster that is cut from it, and so isn't independent of that hybrid's."], "members": [{"member": "H₂", "note": "Its own record lists a doubt.", "r²SCAN+rVV10": -0.04, "CCSD(T) on a cluster": -0.05, "HSE06-D3(BJ)": -0.06, "rev-vdW-DF2": -0.05, "RPBE": 0.01, "ωB97M-V on a cluster": -0.05}, {"member": "H₂O", "note": "Its own record lists a doubt.", "r²SCAN+rVV10": -0.21, "CCSD(T) on a cluster": -0.18, "HSE06-D3(BJ)": -0.18, "rev-vdW-DF2": -0.18, "RPBE": 0.02, "ωB97M-V on a cluster": -0.18}, {"member": "H₂S", "note": "Its own record lists a doubt.", "r²SCAN+rVV10": -0.18, "CCSD(T) on a cluster": -0.21, "HSE06-D3(BJ)": -0.23, "rev-vdW-DF2": -0.17, "RPBE": 0.07, "ωB97M-V on a cluster": -0.21}, {"member": "MeOH", "note": "Its own record lists a doubt.", "r²SCAN+rVV10": -0.26, "CCSD(T) on a cluster": -0.25, "HSE06-D3(BJ)": -0.23, "rev-vdW-DF2": -0.23, "RPBE": 0.07, "ωB97M-V on a cluster": -0.27}, {"member": "NH₃", "note": "Its own record lists a doubt.", "r²SCAN+rVV10": -0.22, "CCSD(T) on a cluster": -0.14, "HSE06-D3(BJ)": -0.18, "rev-vdW-DF2": -0.21, "RPBE": 0.25, "ωB97M-V on a cluster": -0.2}, {"member": "N₂H₄", "note": "Its own record lists a doubt.", "r²SCAN+rVV10": -0.4, "CCSD(T) on a cluster": -0.33, "HSE06-D3(BJ)": -0.33, "rev-vdW-DF2": -0.37, "RPBE": 0.27, "ωB97M-V on a cluster": -0.36}], "agreement": {"margin": 0.03, "all methods but CCSD(T) on a cluster and RPBE and ωB97M-V on a cluster": {"on_each_member's_sign": {"agree": 6, "disagree": 0}, "on_each_pair's_order": {"agree": 10, "disagree": 1, "too_close_to_tell": 4}}, "all methods": {"on_each_member's_sign": {"agree": 0, "disagree": 4, "too_close_to_tell": 2}, "on_each_pair's_order": {"agree": 0, "disagree": 10, "too_close_to_tell": 5}}, "HSE06-D3(BJ) against r²SCAN+rVV10": {"on_each_member's_sign": {"agree": 6, "disagree": 0}, "on_each_pair's_order": {"agree": 11, "disagree": 1, "too_close_to_tell": 3}, "mean_difference": 0.0167, "mean_absolute_difference_as_percent_of_the_mean_size": 18.3, "mean_absolute_difference_in_changes_between_members_as_percent_of_their_mean_size": 38.0}, "rev-vdW-DF2 against r²SCAN+rVV10": {"on_each_member's_sign": {"agree": 6, "disagree": 0}, "on_each_pair's_order": {"agree": 12, "disagree": 0, "too_close_to_tell": 3}, "mean_difference": 0.0167, "mean_absolute_difference_as_percent_of_the_mean_size": 9.2, "mean_absolute_difference_in_changes_between_members_as_percent_of_their_mean_size": 13.7}, "CCSD(T) on a cluster against r²SCAN+rVV10": {"on_each_member's_sign": {"agree": 6, "disagree": 0}, "on_each_pair's_order": {"agree": 12, "disagree": 1, "too_close_to_tell": 2}, "mean_difference": 0.025, "mean_absolute_difference_as_percent_of_the_mean_size": 17.6, "mean_absolute_difference_in_changes_between_members_as_percent_of_their_mean_size": 39.5}, "RPBE against r²SCAN+rVV10": {"on_each_member's_sign": {"agree": 0, "disagree": 4, "too_close_to_tell": 2}, "on_each_pair's_order": {"agree": 1, "disagree": 9, "too_close_to_tell": 5}, "mean_difference": 0.333, "mean_absolute_difference_as_percent_of_the_mean_size": 152.7, "mean_absolute_difference_in_changes_between_members_as_percent_of_their_mean_size": 190.2}, "ωB97M-V on a cluster against r²SCAN+rVV10": {"on_each_member's_sign": {"agree": 6, "disagree": 0}, "on_each_pair's_order": {"agree": 12, "disagree": 0, "too_close_to_tell": 3}, "mean_difference": 0.00667, "mean_absolute_difference_as_percent_of_the_mean_size": 10.7, "mean_absolute_difference_in_changes_between_members_as_percent_of_their_mean_size": 24.4}}}, {"quantity": "the reaction energy, in eV", "methods_and_checks": ["Plane-wave PAW DFT on slabs in VASP 6.6.1, with no zero-point terms. A learned potential proposed the structures, r²SCAN+rVV10 converged them, and any other method is a single point on those. This sort of step missed our check against measurements. Against 2 measured activation energies of water's and methanol's sticking on Si(001), with zero-point terms added, r²SCAN+rVV10 was off by 0.45 eV on average (123% of their mean size), and too low in each. On the same structures the error was 0.27 eV (74%) in HSE06-D3(BJ), 0.33 eV (92%) in rev-vdW-DF2, 0.15 eV (40%) in RPBE. An apparent activation energy of sticking is only a rough measure of the saddle's energy from the gas. No precursor was checked. These checks, and any counts of repeated searches, are from calculations in our DFT code, another code. On our DFT code's structures for 81 cases, VASP's barriers and energies differed from that code's by a mean 0.016 eV in r²SCAN+rVV10 (1.4% of their mean size), by 0.009 eV or less in HSE06-D3(BJ) and RPBE (under 1%), and by 0.031 eV in rev-vdW-DF2 (3%). In the 38 quickest of 64 cases that were repeated whole, r²SCAN+rVV10's values differed by a median 0.013 eV (1%). But three of those searches ended with another path or site, and had values up to fourfold, or 1.5 eV, apart. RPBE has no dispersion term, so can put a state that dispersion binds, as it does a large adsorbed molecule, far too high. The methods' agreement is therefore also counted without it. A value “on a cluster” is a hybrid's on the slab, corrected to the named method on a cluster that is cut from it, and so isn't independent of that hybrid's."], "members": [{"member": "H₂", "note": "Its own record lists a doubt.", "r²SCAN+rVV10": 0.05, "HSE06-D3(BJ)": 0.01, "rev-vdW-DF2": -0.04, "RPBE": -0.01}, {"member": "H₂O", "note": "Its own record lists a doubt.", "r²SCAN+rVV10": -1.02, "HSE06-D3(BJ)": -0.92, "rev-vdW-DF2": -1.0, "RPBE": -0.79}, {"member": "H₂S", "note": "Its own record lists a doubt.", "r²SCAN+rVV10": -0.47, "HSE06-D3(BJ)": -0.49, "rev-vdW-DF2": -0.54, "RPBE": -0.32}, {"member": "MeOH", "note": "Its own record lists a doubt.", "r²SCAN+rVV10": -1.09, "HSE06-D3(BJ)": -1.01, "rev-vdW-DF2": -1.09, "RPBE": -0.74}, {"member": "NH₃", "note": "Its own record lists a doubt.", "r²SCAN+rVV10": -0.61, "HSE06-D3(BJ)": -0.56, "rev-vdW-DF2": -0.64, "RPBE": -0.4}, {"member": "N₂H₄", "note": "Its own record lists a doubt.", "r²SCAN+rVV10": -0.61, "HSE06-D3(BJ)": -0.56, "rev-vdW-DF2": -0.65, "RPBE": -0.3}], "agreement": {"margin": 0.03, "all methods but RPBE": {"on_each_member's_sign": {"agree": 5, "disagree": 1}, "on_each_pair's_order": {"agree": 14, "disagree": 0, "too_close_to_tell": 1}}, "all methods": {"on_each_member's_sign": {"agree": 5, "disagree": 1}, "on_each_pair's_order": {"agree": 12, "disagree": 1, "too_close_to_tell": 2}}, "HSE06-D3(BJ) against r²SCAN+rVV10": {"on_each_member's_sign": {"agree": 5, "disagree": 0, "too_close_to_tell": 1}, "on_each_pair's_order": {"agree": 14, "disagree": 0, "too_close_to_tell": 1}, "mean_difference": 0.0367, "mean_absolute_difference_as_percent_of_the_mean_size": 8.8, "mean_absolute_difference_in_changes_between_members_as_percent_of_their_mean_size": 13.6}, "rev-vdW-DF2 against r²SCAN+rVV10": {"on_each_member's_sign": {"agree": 5, "disagree": 1}, "on_each_pair's_order": {"agree": 14, "disagree": 0, "too_close_to_tell": 1}, "mean_difference": -0.035, "mean_absolute_difference_as_percent_of_the_mean_size": 6.5, "mean_absolute_difference_in_changes_between_members_as_percent_of_their_mean_size": 10.5}, "RPBE against r²SCAN+rVV10": {"on_each_member's_sign": {"agree": 5, "disagree": 0, "too_close_to_tell": 1}, "on_each_pair's_order": {"agree": 12, "disagree": 1, "too_close_to_tell": 2}, "mean_difference": 0.198, "mean_absolute_difference_as_percent_of_the_mean_size": 34.0, "mean_absolute_difference_in_changes_between_members_as_percent_of_their_mean_size": 34.7}}}]}